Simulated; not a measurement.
{"formula": "RbPuBrCl3", "space_group": "C2/m", "property": "magnetic ground state among collinear orders", "method": {"name": "r²SCAN+U (U = 1 eV on Pu)", "program": "dft", "known_error": "Our tests don't give its error for the magnetic order of a compound of Np or Pu, and it can choose the wrong order, or give one to a crystal that really has none."}, "notes": ["The moments are spins alone, and a site's is that within a sphere whose radius is about 0.4 of its atom's shortest bond.", "The values with spin–orbit coupling rest on a further run, with no atom moved and the spins started along c. All the others leave it out. A small change in an actinide's spin doesn't show that the coupling matters little.", "The moments on plutonium are the spins alone, without the orbital moment, which opposes the spin and is usually as large or larger. The real moments on plutonium, and their order, may be quite different, or they may vanish. With five 5f electrons plutonium's real moment is about 1 μB at most, and with six it is zero, so a larger spin here doesn't mean a larger real moment.", "With spin–orbit coupling a gap in r²SCAN+U is usually too narrow, so it needn't be nearer the real one than the gap without."], "caution": "Some of these results are doubtful; see the notes after them.", "values": {"magnetic_order": "ferromagnetic", "kind_of_order_is_decided_in_this_method": false, "net_moment_μB_per_formula_unit": 5.0, "magnetisation_T": 0.3, "site_moments_μB": {"Pu": 4.71}, "with_spin_orbit": {"sizes_of_spin_moments_μB": {"Pu": 4.54}, "net_spin_moment_μB_per_formula_unit": 4.85}, "without_it_on_the_same_k_points": {"sizes_of_spin_moments_μB": {"Pu": 4.71}, "net_spin_moment_μB_per_formula_unit": 5.0}, "list_of_orders": [{"order": "parallel spins", "energy_meV_per_magnetic_atom": 0}, {"order": "spins opposed in none of the Pu–Pu pairs at 4.55 Å, none at 4.57 Å and all at 6.72 Å", "energy_meV_per_magnetic_atom": 0.1}, {"order": "spins opposed in none of the Pu–Pu pairs at 4.55 Å, half at 4.57 Å and none at 6.72 Å", "energy_meV_per_magnetic_atom": 0.3}, {"order": "spins opposed in none of the Pu–Pu pairs at 4.55 Å, half at 4.57 Å and all at 6.72 Å", "energy_meV_per_magnetic_atom": 0.3}, {"order": "spins opposed in all of the Pu–Pu pairs at 4.55 Å, none at 4.57 Å and all at 6.72 Å", "energy_meV_per_magnetic_atom": 1.6}]}, "structure": {"cell": {"a": 13.902, "b": 7.355, "c": 9.746, "beta": 129.67}, "sites": [["Rb", "4i", 0.1042, 0, 0.4004], ["Pu", "4i", 0.3709, 0, 0.0682], ["Br", "4g", 0, 0.2425, 0], ["Cl", "4i", 0.4004, 0, 0.608], ["Cl", "8j", 0.1713, 0.2262, 0.7802]], "relaxed_in": "r²SCAN+U (U = 1 eV on Pu)", "starting_structure": "a calculated one from the Alexandria database"}, "ground_state": {"method": "r²SCAN+U", "program": "dft", "energy_above_hull_meV_per_atom": 34}, "notes_on_the_results": {"notes": ["By their coarse meshes of k-points, the list's energies can be several meV off.", "The magnetic order is undecided, since the lowest states are too close to rank with confidence. One of them has opposed spins and no net moment, and the values are for another.", "This is the lowest state found from 13 collinear starts. The list's distances and energies, per Pu, are from rougher runs with fewer k-points, on the structure relaxed from parallel spins. With the full k-points, and relaxed only where that promised a gain, the best other state lies within 0.1 meV per Pu of it. In the rougher runs, an opposed order at +2.1 meV per Pu has a gap in r²SCAN+U that is 0.12 eV wider than parallel spins'. The list leaves out further states, from +0.7 up.", "The electrons with a U may settle in several states, and this is the lowest that a search found in this cell."]}}